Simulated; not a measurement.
{"formula": "CaTaRu2", "space_group": "P4/mmm", "property": "relaxed structure and formation energy", "method": {"name": "r²SCAN", "program": "dft", "known_error": "On alloys and other crystals with few anions or none in our tests, it missed measured formation enthalpies by 0.05 eV per atom and volumes by 1.5% on average. Its competing phases and elements may have used any of our builds. Put on one zero, their energies agreed within 0.13 meV per atom in nine of ten, but about one magnetic run in fifty ended in another state."}, "notes": ["A learned potential took the relaxation's first steps, and DFT finished it. No distortion of lower symmetry was looked for, except any that an order of spins or orbitals brings, so the crystal may be unstable against one.", "The values with spin–orbit coupling rest on a further run, with no atom moved. All the others leave it out.", "The hull is built from a list of measured and predicted phases of these elements, in the same method. Most of those were relaxed by a learned potential and then loosely by DFT, which in a few left the potential's cell as it was.", "In our tests the cohesive energies of 22 transition metals missed by 0.4 eV per atom on average, and a compound carries its elements' errors in proportion.", "The states at the Fermi level are averaged over about 0.1 eV."], "values": {"formation_energy_eV_per_atom": -0.212, "energy_above_hull_meV_per_atom": 56, "cohesive_energy_eV_per_atom": 5.87, "band_gap_eV": 0.0, "states_at_fermi_level_per_eV_per_atom": 0.4, "unenhanced_sommerfeld_coefficient_mJ_per_K2_per_mol_of_atoms": 0.94, "density_g_per_cm3": 10.03, "volume_Å3_per_atom": 17.51, "magnetic_order": "none", "formation_energy_with_spin_orbit_eV_per_atom": -0.215, "band_gap_with_spin_orbit_eV": 0.0, "states_at_fermi_level_with_spin_orbit_per_eV_per_atom": 0.4, "dimensions_of_bonding": 3, "is_polar": false, "nearest_neighbours_Å": {"Ta–Ru": 2.68, "Ca–Ru": 3.01}, "neighbours": {"Ca": "8 Ru at 3.01 Å and 4 Ca at 3.19 Å", "Ta": "8 Ru at 2.68 Å and 4 Ta at 3.19 Å", "Ru": "4 Ta at 2.68 Å, 5 Ru (1 at 2.90 and 4 at 3.19 Å) and 4 Ca at 3.01 Å"}, "shortest_distances_of_other_pairs_Å": {"Ca–Ta": 3.45}, "lowest_mixture_of_other_formulas": [{"formula": "Ta3Ru5", "space_group": "Pbam", "share_of_atoms": 0.667, "formation_energy_eV_per_atom": -0.401, "structure_is_by_analogy": true}, {"formula": "Ca", "share_of_atoms": 0.25}, {"formula": "Ru", "share_of_atoms": 0.083}], "energy_above_that_mixture_meV_per_atom": 56}, "structure": {"cell": {"a": 3.186, "c": 6.901}, "sites": [["Ca", "1a", 0, 0, 0], ["Ta", "1b", 0, 0, 0.5], ["Ru", "2h", 0.5, 0.5, 0.2898]], "relaxed_in": "r²SCAN", "before_relaxation": {"source": "a calculated one from the Alexandria database", "space_group": "P4/mmm", "cell": {"a": 3.206, "c": 6.941}, "sites": [["Ca", "1a", 0, 0, 0], ["Ta", "1b", 0, 0, 0.5], ["Ru", "2h", 0.5, 0.5, 0.2888]]}}, "notes_on_the_results": {"notes": ["The formation energy is relative to fcc Ca, bcc Ta and hcp Ru.", "Another structure of this formula, one built by analogy with a form of MgTaRu₂, in space group Fm-3m, lies 172 meV per atom above the crystal.", "No lower state came from starting with parallel spins."]}, "run_times": {"relaxation_and_ground_state": ["The learned potential PET-MAD, first guess at the structure, which DFT may not use (4 atoms): 13 s on 4 vCPUs (AMD EPYC).", "r²SCAN single point, 4 runs (4 atoms): from 6 s (432 k-points, light settings) to 8 s (432 k-points, spin-polarised, light settings) on 4 vCPUs (AMD EPYC), summing to 29 s.", "r²SCAN relaxation (4 atoms, 512 k-points, 6 steps): 15 s on 4 vCPUs (AMD EPYC).", "r²SCAN relaxation (4 atoms, 3,072 k-points, 6 steps): 13 s on 16 vCPUs (AMD EPYC).", "r²SCAN single point with band energies (4 atoms, 576 k-points, bands at 288 k-points): 12 s on 4 vCPUs (AMD EPYC).", "r²SCAN single point with density of states (4 atoms, 2,000 k-points): 14 s on 4 vCPUs (AMD EPYC).", "r²SCAN+SOC single point with density of states (4 atoms, 2,000 k-points): 14 s on 16 vCPUs (AMD EPYC).", "Together these used 13 vCPU-minutes."]}}